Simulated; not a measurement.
{"formula": "Ba2SrNbO6", "space_group": "C2/m", "property": "band gap", "method": {"name": "HSE06, without phonons or spin–orbit coupling", "program": "dft", "known_error": "We have no test on such magnets, and in our tests on 44 magnetic insulators of 3d metals HSE06 missed the measured gap by 0.7 eV on average."}, "notes": ["The least direct gap is taken within one spin.", "Coordinates of k are in the reciprocal axes of the conventional cell.", "The remaining notes are on the crystal's structure and ground state.", "r²SCAN can give a metal moments that are too large, or that the real one lacks, and can choose the wrong order."], "caution": "The crystal's structure or ground state is in some doubt; see the notes after the results.", "structure": {"cell": {"a": 10.529, "b": 6.097, "c": 6.206, "beta": 124.59}, "sites": [["Ba", "4i", 0.2456, 0, 0.7343], ["Sr", "2a", 0, 0, 0], ["Nb", "2d", 0, 0.5, 0.5], ["O", "4i", 0.2792, 0, 0.1958], ["O", "8j", 0.0485, 0.2708, 0.3282]], "relaxed_in": "r²SCAN", "starting_structure": "a calculated one from the Alexandria database"}, "values": {"band_gap_eV": 0.32, "gap_type": "indirect", "valence_top_at": "Γ", "conduction_bottom_at": "zone-boundary point k = (1, 0, 0)", "least_direct_gap_eV": 0.41, "least_direct_gap_at": "zone-boundary point k = (1, 0, 0)", "sizes_of_the_largest_moments_within_atomic_spheres_μB": {"O": 0.28}}, "ground_state": {"method": "r²SCAN", "program": "dft", "energy_above_hull_meV_per_atom": 93, "band_gap_eV": 0.0, "magnetic_order": "ferromagnetic", "kind_of_order_is_decided_in_this_method": false}, "notes_on_the_results": {"notes": ["Both edges belong to the minority spin.", "The remaining notes are on the crystal's structure and ground state.", "The magnetic order is undecided, since the lowest states are too close to rank with confidence.", "The crystal's carriers and moments are those of holes in its anions' p bands. A functional without exact exchange spreads such holes too far, and so can a hybrid on the same symmetric structure. A real crystal would probably trap them, on single anions or in bonds between two, and not be a magnetic metal."]}, "run_times": {"this_property": ["HSE06 single point with band energies, 2 runs (10 atoms, 105 k-points, spin-polarised): 37 s (bands at 16 k-points) and 37 s (bands at 5 k-points) on 16 vCPUs (AMD EPYC).", "PBEsol+U single point (10 atoms, 16 k-points, spin-polarised): 6 s on 4 vCPUs (AMD EPYC).", "HSE06 single point (10 atoms, 105 k-points, spin-polarised): 30 s on 16 vCPUs (AMD EPYC).", "Together these used 28 vCPU-minutes."]}}